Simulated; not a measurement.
{"formula": "TlCeCdTe3", "space_group": "Cmcm", "property": "orbital make-up of the electronic states", "method": {"name": "r²SCAN+rVV10, with Löwdin's projections of the states", "program": "our DFT code", "known_error": "In our tests on 61 crystals, our DFT code and VASP agreed within 0.05 eV on a centre and 1 point on a share nine times in ten, but another choice of orbitals often changes a share by 10 to 60% of itself, and typically moves a centre by 0.1 eV, or by 0.3 for an early metal's d and 0.7 for a metal's p."}, "notes": ["Our DFT code projects the states on free atoms' orbitals, made orthogonal by Löwdin's method, and our own script averages over energy, so counts and shares are approximate.", "A shell's centre is the mean energy of the middle 80% of its filled states, over all its element's atoms, and its marks are the means around their 10% and 90% points. Its count includes its share of the bonds, so a formally empty shell has one too.", "In our tests against measurement (in arXiv:1505.05245 and arXiv:2007.11150), r²SCAN put the d states of Zn and Cd 1.6 to 3.2 eV too high.", "Energies are from the valence-band top, and states are counted down to −12 eV, or −17 for Tl 6s, Tl 6p, Ce 5d, Cd 4d, Te 5s and Te 5p. A shell may have gaps between its marks, so its centre is a mean and needn't be a level. Weight in a distant band can pull a mark far out, and the centre too.", "The shares of the highest filled and the lowest empty state are means over any states that are degenerate with them. Those within 0.3 eV can differ, since a flatter band nearby can outweigh that state.", "The rest of the states lies in shells that aren't named, such as most elements' outer s, or in no orbital, as between the atoms. Most metals' empty p shells aren't projected on, so their neighbours' counts and shares take in part of that weight.", "The d shell of Ce is wide enough to take in part of the neighbours' states, so its weight in the filled states can be too high.", "These states are calculated without spin–orbit coupling, which would split Ce 4f, Te 5p and Tl 6p.", "The remaining notes are on the crystal's structure and ground state.", "r²SCAN leaves the 4f electron of trivalent Ce at the Fermi level, which can make an insulator a metal. A partly filled 4f shell has several states in r²SCAN, and a calculation can end in one that is up to 0.1 eV per atom above the lowest.", "r²SCAN+rVV10 can choose the wrong magnetic order, or give one to a crystal that really has none."], "caution": "The crystal's structure or ground state is in some doubt; see the notes after the results.", "values": {"filled_shells": {"Tl 6s": {"electrons_per_atom": 2.0, "centre_eV": -5.23, "lower_mark_eV": -6.1, "upper_mark_eV": -1.7}, "Tl 6p": {"electrons_per_atom": 1.0, "centre_eV": null, "lower_mark_eV": null, "upper_mark_eV": -1.6}, "Ce 5d": {"electrons_per_atom": 1.9, "centre_eV": null, "lower_mark_eV": null, "upper_mark_eV": -1.5}, "Ce 4f": {"electrons_per_atom": 1.3, "centre_eV": -0.13, "lower_mark_eV": -1.4, "upper_mark_eV": 0.0}, "Cd 4d": {"electrons_per_atom": 10.0, "centre_eV": -9.03, "lower_mark_eV": -9.5, "upper_mark_eV": -8.8}, "Te 5s": {"electrons_per_atom": 1.8, "centre_eV": -10.87, "lower_mark_eV": -11.6, "upper_mark_eV": -8.2}, "Te 5p": {"electrons_per_atom": 4.6, "centre_eV": -2.21, "lower_mark_eV": -4.2, "upper_mark_eV": -1.1}}, "shares_within_0.3_eV_of_the_valence_band_top_percent": {"Ce 4f": 99}, "shares_within_0.3_eV_of_the_conduction_band_bottom_percent": {"Ce 4f": 89, "Te 5p": 3, "Ce 5d": 3, "Tl 6p": 2, "the rest": 2}, "shares_of_the_highest_filled_state_percent": {"Ce 4f": 99, "Te 5p": 1}, "shares_of_the_lowest_empty_state_percent": {"Ce 4f": 89, "Ce 5d": 4, "Tl 6p": 3, "Te 5p": 1, "the rest": 2}}, "structure": {"cell": {"a": 4.562, "b": 15.11, "c": 11.952}, "sites": [["Tl", "4c", 0, 0.2414, 0.25], ["Ce", "4a", 0, 0, 0], ["Cd", "4c", 0, 0.5337, 0.25], ["Te", "4c", 0, 0.9177, 0.25], ["Te", "8f", 0, 0.3588, 0.5588]], "relaxed_in": "r²SCAN+rVV10", "starting_structure": "a calculated one from the Open Quantum Materials Database"}, "ground_state": {"method": "r²SCAN+rVV10", "program": "our DFT code", "energy_above_hull_meV_per_atom": 16, "magnetic_order": "antiferromagnetic"}, "notes_on_the_results": {"notes": ["Part of Tl 6p lies far down, among the s bands, which pull its lower mark down to −11.1 eV, and can pull its centre too, which comes out at −4.07 eV, so neither is given as a value.", "Part of Ce 5d lies far down, among the s bands, which pull its lower mark down to −9.5 eV, and can pull its centre too, which comes out at −3.00 eV, so neither is given as a value.", "The remaining notes are on the crystal's structure and ground state.", "Beside the open 4f shell of trivalent Ce, the gap in r²SCAN+rVV10 usually opens at the 4f levels, and one of this size was typically a third of HSE06's in our tests."]}, "run_times": {"this_property": ["Our DFT code, r²SCAN+rVV10 single point with density of states (24 atoms, 36 k-points, 280-point k-mesh for the density of states, spin-polarised): 20 min on 16 vCPUs (Intel Xeon)."]}}